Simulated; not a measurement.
{"conductor": "Ir (fcc)", "space_group": "Fm-3m (225)", "shape": "a free-standing (111) film", "atoms_in_the_bare_cut's_repeat": "Ir5", "cover_on_the_upper_face": "Cl", "nominal_thickness_nm_at_r²SCAN's_lattice": 1.11, "series": ["The (111) films of Ir (fcc), with Cl on the upper face", "Covers on the 1.11 nm (111) film of Ir (fcc)"], "about": "The ballistic conductance counts the channels that are open along the current, with the atoms at rest. It's the most that this perfect periodic structure could pass, with ideal contacts, and isn't a resistivity: a real line conducts far less once it's longer than a mean free path, and roughness can scatter its surface's states most.", "method": "Plane-wave PAW DFT in VASP, in r²SCAN, PBEsol, RPBE and PBEsol+SOC, at 450 eV, with the datasets Cl and Ir, about 13 Å of vacuum and no dipole correction. The structure is r²SCAN's, and in PBEsol and RPBE it's scaled evenly to that method's own bulk volume, without being relaxed again. PBEsol+SOC adds spin–orbit coupling to PBEsol's converged potential, without further self-consistency. The self-consistent run, which gives the work function, has a Gaussian smearing of 0.06 eV, and k-points that span 60 Å or more. In its fixed potential we took the bands and their slopes at 1522 k-points in r²SCAN, on a mesh that is 3 times as fine near the Fermi level. Our own script then continued each level linearly across its cell of that mesh, found the chemical potential at 300 K, and averaged the number of open channels over the electrons' energies. The bulk's values are calculated likewise, along the same direction. The nominal thickness is that of a layer that holds the conductor's atoms at the bulk's mean volume for an atom. The adsorption energy is over the bare film and half of a molecule of Cl2, at 0 K and with no zero-point energy, so a negative one binds. 1 fΩ m² is 10⁻¹⁵ Ω m², and one quantum is 77.5 µS.", "structure_found_by": "It's a flat cut through the crystal. It keeps r²SCAN's bulk lattice along its plane, in the shortest repeat. PBEsol relaxed all its atoms, both as cut and from a shaken start with no symmetry. The shaken one ended no lower, to within 4 meV, so r²SCAN then relaxed the other. Longer repeats and other packings weren't searched, so it needn't be the lowest form, and a real film might reconstruct or break up. One Cl atom in each 2 of those repeats was then set on the upper face at 6 places in turn, and the whole film was shaken and relaxed in PBEsol. Those ended up to 0.09 eV apart, and r²SCAN relaxed the lowest, in any symmetry that it nearly had and that cost it no energy. It did the same for the next that was over 0.02 eV higher, and this is the lower of the two. Other coverages, other orders and starts beneath the face weren't tried. The cover has one atom in every 2 repeats of the bare film, or 7.8 per nm². It's perfectly ordered, so it changes the bands but scatters nothing. Its atoms lie 2.7 Å apart, in rows that are 4.7 Å apart and run at 60° to [10-1] and 30° to [1-21]. r²SCAN's relaxation has 0.1 eV of smearing, and k-points that span 40 Å or more. With those it also tried a start with parallel moments and one with mixed signs. No moment of 0.1 μB stayed that lowers the cell by 3 meV, so the final runs start with no spin. The bare film, with which it's compared, is magnetic.", "tests": "Our sums gave free electrons' exact conductance within 1% in one, two and three dimensions, but they can miscount at a node or a small gap, usually upwards, unless the mesh there is very fine. Several metals' bulk conductances are within about 1% of those that a second code, our DFT code, gave by another method, and CoSi's and CuAl2's within 3%. A finer mesh moved most tested bulks' by at most about 1%. In seven films, of Cu, Ru, Mo, NiAl, MoP, CoSi and NbAs, a cutoff of 600 eV, 5 Å more vacuum, denser k-points or a finer mesh for the bands moved r²SCAN's conductance by at most 1.1%, its excess energy by 0.4% and its work function by 0.03 eV (0.7%). ", "lab_check": "The conductance hasn't been checked against measurements. The work functions missed our check, on 24 clean faces of ten elements, in films of 1.5 nm or more, against Derry, Kern and Worth's recommended values (as arXiv:1902.07811 quotes them). On average r²SCAN's were 0.28 eV (5.9%) off, PBEsol's 0.20 eV (4.2%) and RPBE's 0.41 eV (8.7%), mostly too low, where our mark was 5%. Their changes between faces were 38 to 43% off, against a mark of 35%, though about 89% had the right sign.", "doubts": ["Some of these results are doubtful; see the notes after them."], "results": {"r²SCAN": {"ballistic_conductance_along": {"[10-1]": {"in_quanta_of_2e2_over_h_per_nm_of_width": 21.2, "per_area_of_the_cross_section_per_fOhm_m2": 1.48, "the_bulk's_per_fOhm_m2": 2.01, "over_the_bulk's": 0.736, "over_the_bare_film's": 0.801, "quanta_with_the_chemical_potential_shifted_by_eV": {"-0.2": 20.4, "-0.1": 20.6, "+0.1": 20.4, "+0.2": 20.6}, "conductivity_over_the_bulk's_if_all_states_had_one_lifetime": 0.481}, "[1-21]": {"in_quanta_of_2e2_over_h_per_nm_of_width": 21.9, "per_area_of_the_cross_section_per_fOhm_m2": 1.52, "the_bulk's_per_fOhm_m2": 1.99, "over_the_bulk's": 0.766, "over_the_bare_film's": 0.86, "quanta_with_the_chemical_potential_shifted_by_eV": {"-0.2": 21.1, "-0.1": 21.6, "+0.1": 21.0, "+0.2": 20.9}, "conductivity_over_the_bulk's_if_all_states_had_one_lifetime": 0.55}}, "density_of_states_at_the_chemical_potential_per_eV_and_atom_of_the_conductor": 1.12, "the_bulk's_density_of_states": 0.876, "mean_of_the_two_faces'_work_functions_eV": 5.68, "adsorption_energy_eV_per_atom": -1.21}, "PBEsol": {"lengths_scaled_by": 0.9951, "ballistic_conductance_along": {"[10-1]": {"in_quanta_of_2e2_over_h_per_nm_of_width": 21.3, "per_area_of_the_cross_section_per_fOhm_m2": 1.49, "the_bulk's_per_fOhm_m2": 2.04, "over_the_bulk's": 0.729, "over_the_bare_film's": 0.797, "quanta_with_the_chemical_potential_shifted_by_eV": {"-0.2": 20.7, "-0.1": 21.0, "+0.1": 20.4, "+0.2": 20.8}, "conductivity_over_the_bulk's_if_all_states_had_one_lifetime": 0.47}, "[1-21]": {"in_quanta_of_2e2_over_h_per_nm_of_width": 22.1, "per_area_of_the_cross_section_per_fOhm_m2": 1.55, "the_bulk's_per_fOhm_m2": 2.02, "over_the_bulk's": 0.764, "over_the_bare_film's": 0.859, "quanta_with_the_chemical_potential_shifted_by_eV": {"-0.2": 21.6, "-0.1": 22.2, "+0.1": 21.0, "+0.2": 21.0}, "conductivity_over_the_bulk's_if_all_states_had_one_lifetime": 0.538}}, "density_of_states_at_the_chemical_potential_per_eV_and_atom_of_the_conductor": 1.14, "the_bulk's_density_of_states": 0.895, "mean_of_the_two_faces'_work_functions_eV": 5.64, "adsorption_energy_eV_per_atom": -1.23}, "RPBE": {"lengths_scaled_by": 1.0091, "ballistic_conductance_along": {"[10-1]": {"in_quanta_of_2e2_over_h_per_nm_of_width": 21.0, "per_area_of_the_cross_section_per_fOhm_m2": 1.45, "the_bulk's_per_fOhm_m2": 1.99, "over_the_bulk's": 0.728, "over_the_bare_film's": 0.797, "quanta_with_the_chemical_potential_shifted_by_eV": {"-0.2": 20.5, "-0.1": 20.8, "+0.1": 20.3, "+0.2": 20.6}, "conductivity_over_the_bulk's_if_all_states_had_one_lifetime": 0.475}, "[1-21]": {"in_quanta_of_2e2_over_h_per_nm_of_width": 21.7, "per_area_of_the_cross_section_per_fOhm_m2": 1.5, "the_bulk's_per_fOhm_m2": 1.98, "over_the_bulk's": 0.76, "over_the_bare_film's": 0.857, "quanta_with_the_chemical_potential_shifted_by_eV": {"-0.2": 21.2, "-0.1": 21.8, "+0.1": 20.8, "+0.2": 20.8}, "conductivity_over_the_bulk's_if_all_states_had_one_lifetime": 0.542}}, "density_of_states_at_the_chemical_potential_per_eV_and_atom_of_the_conductor": 1.22, "the_bulk's_density_of_states": 0.967, "mean_of_the_two_faces'_work_functions_eV": 5.56, "adsorption_energy_eV_per_atom": -0.81}, "PBEsol+SOC": {"lengths_scaled_by": 0.9951, "ballistic_conductance_along": {"[10-1]": {"in_quanta_of_2e2_over_h_per_nm_of_width": 19.3, "per_area_of_the_cross_section_per_fOhm_m2": 1.35, "the_bulk's_per_fOhm_m2": 1.94, "over_the_bulk's": 0.697, "over_the_bare_film's": 0.764, "quanta_with_the_chemical_potential_shifted_by_eV": {"-0.2": 18.9, "-0.1": 19.3, "+0.1": 18.2, "+0.2": 18.2}, "conductivity_over_the_bulk's_if_all_states_had_one_lifetime": 0.428}, "[1-21]": {"in_quanta_of_2e2_over_h_per_nm_of_width": 20.9, "per_area_of_the_cross_section_per_fOhm_m2": 1.47, "the_bulk's_per_fOhm_m2": 1.92, "over_the_bulk's": 0.763, "over_the_bare_film's": 0.855, "quanta_with_the_chemical_potential_shifted_by_eV": {"-0.2": 20.4, "-0.1": 21.0, "+0.1": 19.8, "+0.2": 19.8}, "conductivity_over_the_bulk's_if_all_states_had_one_lifetime": 0.512}}, "density_of_states_at_the_chemical_potential_per_eV_and_atom_of_the_conductor": 1.15, "the_bulk's_density_of_states": 0.91}}, "agreement_on_the_conductance_per_area": {"[10-1]": {"range_across_methods_as_percent_of_their_mean": 10, "it_is": "below the bulk's in every method"}, "[1-21]": {"range_across_methods_as_percent_of_their_mean": 5, "it_is": "below the bulk's in every method"}}, "inside_the_film": {"about": "In r²SCAN. The shares of the conductance along [10-1] weigh each state by its projections on the atoms' spheres, which favour d orbitals.", "layers": 5, "spacings_of_the_top_layers_in_the_bulk_and_here_A": [[2.224, 2.185], [2.224, 2.228], [2.224, 2.216]], "the_cover": {"atoms_per_nm2": 7.8, "height_over_the_conductor's_highest_atom_A": 2.29, "bonds_within_1.25_times_its_shortest_A": {"Ir": [2.29]}, "percent_of_the_conductance": 2.5}, "percent_of_the_conductance_by_layer_from_the_top": [["Ir2", 18.6], ["Ir2", 17.8], ["Ir2", 16.4], ["Ir2", 20.8], ["Ir2", 23.9]]}, "structure_in_r²SCAN": {"repeat_A": [[4.086, 2.3591, 0.0], [-1.362, 2.3591, 0.0]], "currents'_directions": {"[10-1]": [1.0, 0.0, 0.0], "[1-21]": [0.0, -1.0, 0.0]}, "atoms_A": [["Ir", 1.486, 0.858, 7.478], ["Ir", 0.126, 0.072, 9.657], ["Ir", 2.842, 1.641, 11.858], ["Ir", 1.485, 0.857, 14.094], ["Ir", 0.134, 0.077, 16.338], ["Ir", 2.848, 3.217, 7.483], ["Ir", 1.484, 2.429, 9.657], ["Ir", 4.205, 4.0, 11.889], ["Ir", 2.849, 3.217, 14.108], ["Ir", 1.495, 2.435, 16.235], ["Cl", 0.168, 0.097, 18.628]]}, "notes_on_the_results": {"doubts": ["Cl atoms this close in their rows probably repel one another, so they bind more weakly than in a sparser cover, and their overlap may be much of the change in conductance.", "Of the bare film. The largest moment in r²SCAN was 0.16 μB in the relaxation, and 0.00 μB in a final run from those moments, with a narrower smearing and denser k-points, so the moments are unsure."]}, "run_times": ["r²SCAN relaxation of a bulk crystal, in VASP, 2 runs (1 atoms): 13 to 29 s each on 16 vCPUs (AMD EPYC).", "r²SCAN bands of a bulk crystal, in VASP (1 atoms): 200 s on 16 vCPUs (AMD EPYC).", "PBEsol relaxation of a bulk crystal, in VASP, 2 runs (1 atoms): 6 to 26 s each on 16 vCPUs (AMD EPYC).", "PBEsol bands of a bulk crystal, in VASP (1 atoms): 95 s on 16 vCPUs (AMD EPYC).", "RPBE relaxation of a bulk crystal, in VASP, 2 runs (1 atoms): 7 to 15 s each on 16 vCPUs (AMD EPYC).", "RPBE bands of a bulk crystal, in VASP (1 atoms): 379 s on 16 vCPUs (AMD EPYC).", "PBEsol bands with spin–orbit coupling of a bulk crystal, in VASP (1 atoms): 740 s on 16 vCPUs (AMD EPYC).", "PBEsol relaxation of a film, in VASP, 10 runs (5 to 11 atoms): 59 to 1,722 s each on 16 vCPUs (AMD EPYC, Intel Xeon).", "r²SCAN relaxation of a film, in VASP, 4 runs (5 to 11 atoms): 141 to 1,585 s each on 16 vCPUs (AMD EPYC).", "r²SCAN single point of a film, in VASP, 9 runs (5 to 11 atoms): 247 to 1,344 s each on 16 vCPUs (AMD EPYC, Intel Xeon).", "r²SCAN bands of a film, in VASP, 2 runs (5 to 11 atoms): 3,683 to 6,109 s each on 16 vCPUs (AMD EPYC, Intel Xeon).", "r²SCAN single point of a bulk crystal, in VASP (1 atoms): 42 s on 16 vCPUs (AMD EPYC).", "PBEsol bands of a film, in VASP, 2 runs (5 to 11 atoms): 1,502 to 3,304 s each on 16 vCPUs (AMD EPYC).", "PBEsol single point of a film, in VASP, 3 runs (5 atoms): 108 to 152 s each on 16 vCPUs (AMD EPYC, Intel Xeon).", "PBEsol single point of a bulk crystal, in VASP (1 atoms): 28 s on 16 vCPUs (Intel Xeon).", "RPBE bands of a film, in VASP, 2 runs (5 to 11 atoms): 1,096 to 5,562 s each on 16 vCPUs (AMD EPYC).", "RPBE single point of a film, in VASP, 3 runs (5 atoms): 102 to 247 s each on 16 vCPUs (AMD EPYC, Intel Xeon).", "RPBE single point of a bulk crystal, in VASP (1 atoms): 20 s on 16 vCPUs (Intel Xeon).", "PBEsol bands with spin–orbit coupling of a film, in VASP, 2 runs (5 to 11 atoms): 3,124 to 14,499 s each on 16 vCPUs (AMD EPYC).", "r²SCAN relaxation of a molecule, in VASP, 2 runs (2 atoms): 20 to 36 s each on 16 vCPUs (Intel Xeon).", "r²SCAN single point of a molecule, in VASP (2 atoms): 18 s on 16 vCPUs (AMD EPYC).", "PBEsol relaxation of a molecule, in VASP, 2 runs (2 atoms): 10 to 11 s each on 16 vCPUs (Intel Xeon).", "PBEsol single point of a molecule, in VASP (2 atoms): 6 s on 16 vCPUs (Intel Xeon).", "RPBE relaxation of a molecule, in VASP, 2 runs (2 atoms): 8 to 14 s each on 16 vCPUs (AMD EPYC).", "RPBE single point of a molecule, in VASP (2 atoms): 9 s on 16 vCPUs (AMD EPYC)."]}